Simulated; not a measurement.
{"formula": "SrAs2O6", "space_group": "P6_3/mcm", "property": "Bader charges", "method": {"name": "r²SCAN, with Bader's analysis of the density", "program": "our DFT code", "known_error": "In our tests on over 100 crystals, our DFT code's and VASP's mean charges of an element differed by 0.01 e in the median, and by about 0.3 e at most, in perchlorates, where our DFT code's match a calculation with all the electrons."}, "notes": ["A Bader charge is not an oxidation state: in a salt it's usually smaller, and in an alloy it also counts how the atoms share the space.", "Our own script averages the atoms' charges, and gives any maximum of the density on a bond between two like atoms of a non-metal or metalloid to those atoms.", "The remaining notes are on the crystal's structure and ground state.", "The gap in r²SCAN is typically 20 to 30% too narrow, by our tests."], "values": {"mean_charges_e": {"Sr": 1.71, "As": 2.87, "O": -1.24}, "mean_basin_volumes_Å3": {"Sr": 17.6, "As": 5.9, "O": 13.8}}, "structure": {"cell": {"a": 4.868, "c": 10.924}, "sites": [["Sr", "2a", 0, 0, 0.25], ["As", "4d", "1/3", "2/3", 0], ["O", "12k", 0.3826, 0, 0.095]], "relaxed_in": "r²SCAN", "starting_structure": "a calculated one from the Materials Project"}, "ground_state": {"method": "r²SCAN", "program": "our DFT code", "energy_above_hull_meV_per_atom": 0, "magnetic_order": "none"}, "run_times": {"this_property": ["Our DFT code, r²SCAN single point with Bader charges (18 atoms, 256 k-points): 24 s on 4 vCPUs (AMD EPYC)."]}}